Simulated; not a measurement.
{"step": "CH3CCHC(CH3)O* → CH3CCHC(CH2)O* + H*", "face": "CoSi(100)", "about": "Part of a network of reactions for the thermal atomic layer deposition of CoSi on itself. The slab was cut from the crystal at rev-vdW-DF2's lattice (a = 4.419 Å), and is 7.5 Å thick, with its lowest 50% of atoms held and Co and Si outermost. In rev-vdW-DF2 it had the lowest surface energy, by only 1 to 3%, of 29 endings of 6 low-index faces that aren't polar, each in its smallest cell, at chemical potentials midway between those of the film's equilibria with its two neighbouring solids. In rev-vdW-DF2's tests of this slab with Cl, CO and an adatom, a finer k-mesh than the energies' moved an energy of adsorption by up to 0.008 eV (0.5%), a wider cell (where the site was the same) by 0.005 eV (0.3%), and more held layers by 0.01 eV (0.7%), where the percentages are of those energies' mean size. The clean slab has no moment in rev-vdW-DF2, but r²SCAN+rVV10 has a magnetic state that is 20 meV an atom lower, which isn't used.", "method": "Plane-wave PAW DFT in our DFT code. rev-vdW-DF2 made the structures and vibrations, from starts that learned potentials proposed, and r²SCAN+rVV10, optB88-vdW and RPBE are single points on those structures. optB88-vdW is close kin to rev-vdW-DF2, so their agreement shows little, and RPBE has no dispersion, so it binds large fragments too weakly. A star marks what is adsorbed. Each fragment is alone in its cell on a clean face, where a film that grows is crowded and rough. Energies are electronic, with no zero-point energy unless they say so. The slab is Co48Si48, with its lowest 48 atoms held, in a cell of 1.17 nm² by 25 Å, with a dipole correction. Its k-mesh is 2×2 shifted for structures and 3×3 for energies, which are extrapolated from a Gaussian smearing of 0.2 eV. Each energy had a search for lower electronic states. rev-vdW-DF2's also tested for a magnet, and the other methods have spin only where it found one. Wavenumbers are with the slab held still, so by the reduced mass the stretch of a bond to one of its atoms is too low, by up to about half where that atom is much the lighter. Reactants and products are each at their lowest found, and apart, from runs that aren't among those timed here. Atoms count as bonded within 1.22 times the sum of their covalent radii plus 0.1 Å, and hollows of different stacking aren't told apart.", "search": "The learned potential PET-MAD began 18 scans and 40 guesses with the bonds half made, and refined the lowest, which it also tried at 24 other places. Another learned potential climbed from 32 copies of the lowest tops. DFT tried 2 of the lowest paths, and a lower one may exist. Moves between sites and conformers are taken to be faster than the step. One calculator jumped between all these structures, which is the likely cause of any warning on its trajectory's energy.", "known_errors": ["Against 15 barriers of small molecules on Ru, Rh, Ir and NiAl, derived from measurements (three are those of functionals that match molecular beams, one of them RPBE), the mean absolute error was 0.41 eV (46% of the mean size) in rev-vdW-DF2, 0.50 (55%) in r²SCAN+rVV10, 0.35 (39%) in optB88-vdW and 0.16 (18%) in RPBE. On average rev-vdW-DF2 put the 7 from the gas 0.56 eV (77%) too low, the 5 splittings on the surface 0.29 eV (31%) too low and the 3 recombinations 0.28 eV (22%) too high. In rev-vdW-DF2, 29 differences between them of over 0.2 eV (0.87 on average) were 58% off, and 86% had the right sign. So rev-vdW-DF2 missed our pass mark (0.2 eV and 25%, with differences under 50% off and 85% right in sign). RPBE met it. Trends between faces are barely tested. No measured case had a halogen, a precursor or a large ligand, or was on Mo or a silicide.", "A random 162 steps were searched again on PET-MAD alone, about three times as hard and from another seed. In rev-vdW-DF2 its top was over 0.1 eV lower (about 14% of a typical barrier) in 24, and that much higher in 11. Only 10 of the lower ones were converged saddles that lead to the products, and those were at most 0.5 eV lower.", "As a test of the program alone, VASP made r²SCAN+rVV10 single points on the same structures for 1099 steps of smaller fragments without spin. Its barriers differed from our DFT code's by a mean 0.004 eV (0.6% of their mean size), and by at most 0.03."], "outcome": "The top is a saddle that was converged on DFT's forces, with a negative curvature along its mode. DFT relaxations from its two sides gave the structures before and after it. Those could stop at 0.05 eV/Å, so either may be a shelf and no true minimum.", "top_above_the_reactants_eV": {"rev-vdW-DF2": 0.53, "r²SCAN+rVV10": 0.58, "optB88-vdW": 0.6, "RPBE": 0.6, "range": "0.07 eV, 12% of their mean size (0.07 eV without RPBE)"}, "reaction_energy_eV": {"rev-vdW-DF2": 0.21, "r²SCAN+rVV10": 0.33, "optB88-vdW": 0.17, "RPBE": 0.14, "range": "0.19 eV, 89% of their mean size (0.16 eV without RPBE)", "signs": "agree"}, "rates": {"about": "By transition-state theory, at kT/h over the highest in free energy of the top and the two sides, with no tunnelling, diffusion or count of equivalent paths. Where two fragments meet, a constant is per site, and is to be multiplied by both coverages. The adsorbate's atoms vibrate harmonically on a rigid slab, with imaginary modes and those under 50 cm⁻¹ raised to that, which understates the entropy of what is loosely bound.", "°C": [200, 300, 400], "forward": {"rev-vdW-DF2_zero_point_change_to_the_top_eV": -0.12, "rev-vdW-DF2_prefactor_over_the_top_at_300_°C_per_s": "7.1e+12", "log10_rate_constant_per_s": {"rev-vdW-DF2": [8.4, 9.3, 9.8], "r²SCAN+rVV10": [8.0, 8.9, 9.5], "optB88-vdW": [7.7, 8.7, 9.3], "RPBE": [7.7, 8.7, 9.3], "range": [0.7, 0.6, 0.5], "range_without_RPBE": [0.7, 0.6, 0.5]}}, "backward": {"rev-vdW-DF2_zero_point_change_to_the_top_eV": -0.02, "rev-vdW-DF2_prefactor_over_the_top_at_300_°C_per_s": "8.1e+12", "log10_rate_constant_per_s": {"rev-vdW-DF2": [9.6, 10.2, 10.7], "r²SCAN+rVV10": [10.4, 10.9, 11.2], "optB88-vdW": [8.5, 9.3, 9.9], "RPBE": [8.2, 9.1, 9.7], "range": [2.2, 1.8, 1.5], "range_without_RPBE": [1.9, 1.6, 1.3]}}}, "in_rev-vdW-DF2": {"apart": {"CH3CCHC(CH3)O*": "C to 1 Co and 1 Si; C to 1 Co (×2); O to 1 Si", "CH3CCHC(CH2)O*": "C to 1 Co (×2); O to 1 Si; C to 1 Co and 1 Si", "H*": "H to 1 Co and 1 Si"}, "along_the_path": {"before": {"eV_against_the_top_on_the_structures_mesh": -0.53, "parting_C9–H11_Å": 1.13, "bonded": "C to 1 Co and 1 Si; C to 1 Co (×2); O to 1 Si"}, "top": {"eV_against_the_top_on_the_structures_mesh": 0.0, "parting_C9–H11_Å": 1.58, "bonded": "C to 1 Co and 1 Si; C to 1 Co (×3); H to 1 Co; O to 1 Si"}, "after": {"eV_against_the_top_on_the_structures_mesh": -0.44, "parting_C9–H11_Å": 2.48, "bonded": "C to 1 Co and 1 Si; C to 1 Co (×3); H to 1 Co and 1 Si; O to 1 Si"}}, "at_the_top": {"bonds_to_the_slab_Å": {"C5–Si(s)": [1.87], "C5–Co(s)": [2.08], "C6–Co(s)": [2.14], "C8–Co(s)": [2.11], "C9–Co(s)": [2.12], "H11–Co(s)": [1.5], "O13–Si(s)": [1.72]}, "own_bonds_Å": {"C1–C5": 1.5, "C5–C6": 1.41, "C6–C8": 1.49, "C8–C9": 1.54, "C8–O13": 1.42}, "bader_charge_e": -1.8, "bader_charges_e": {"C1": 0.04, "C5": -0.78, "C6": -0.11, "C8": 0.36, "C9": -0.12, "O13": -1.28}, "work_function_eV": {"clean": 4.79, "with_it": 4.47}, "d_band_centre_of_the_bonded_atoms_when_clean_eV": -1.15, "largest_move_of_a_slab_atom_Å": 0.24, "wavenumbers_cm-1": "827i 133 153 172 206 222 266 289 329 385 414 458 504 521 529 663 742 782 831 950 970 999 1067 1107 1147 1180 1214 1350 1375 1392 1407 1424 2000 2887 2937 2943 2970 2989 3012", "structure_Å": "C1 0.00 0.00 2.52; H2 0.40 -0.66 3.31; H3 -0.86 -0.52 2.07; H4 -0.37 0.92 3.01; C5 1.08 0.31 1.52; C6 2.03 1.34 1.73; H7 1.89 2.11 2.50; C8 3.43 1.07 1.33; C9 4.01 -0.26 1.84; H10 5.08 -0.13 2.08; H11 4.02 -1.80 1.51; H12 3.47 -0.57 2.75; O13 4.29 2.17 1.62; Si(s) 1.65 -0.66 0.03; Co(s) 0.79 1.71 0.02; Co(s) 3.27 0.97 -0.77; Co(s) 3.91 -1.41 0.07; Si(s) 4.95 2.63 0.11"}}, "run_times": ["a search for a fragment's poses with the learned potential PET-MAD (109 atoms): 1,213 s on 16 vCPUs (AMD EPYC).", "a search for a step's saddles with the learned potential PET-MAD (109 atoms): 1,121 s on 16 vCPUs (AMD EPYC).", "rev-vdW-DF2 search for a saddle and its ends in our DFT code, with the learned potential PET-MAD choosing the steps (109 atoms): 896 s on 16 vCPUs (AMD EPYC).", "rev-vdW-DF2 relaxation of a slab in our DFT code (96 atoms): 26 s on 16 vCPUs (AMD EPYC).", "rev-vdW-DF2 single point on a slab in our DFT code, with a search for lower electronic states, 3 runs (96 to 109 atoms): 18 to 810 s each on 16 vCPUs (AMD EPYC, Intel Xeon).", "r²SCAN+rVV10 single point on a slab in our DFT code, with a search for lower electronic states, 2 runs (96 to 109 atoms): 173 to 263 s each on 16 vCPUs (AMD EPYC).", "optB88-vdW single point on a slab in our DFT code, with a search for lower electronic states, 2 runs (96 to 109 atoms): 42 to 74 s each on 16 vCPUs (AMD EPYC).", "RPBE single point on a slab in our DFT code, with a search for lower electronic states, 2 runs (96 to 109 atoms): 36 to 51 s each on 16 vCPUs (AMD EPYC).", "searches for saddles and their ends with a learned potential, and not DFT (109 atoms): 24 s on one shared H100.", "rev-vdW-DF2 force constants of an adsorbate by finite differences in our DFT code, 3 runs (109 atoms): 577 to 856 s each on 16 vCPUs (AMD EPYC)."]}